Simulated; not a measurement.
{"formula": "Nb5SnB2", "space_group": "I4/mcm", "property": "orbital make-up of the electronic states", "method": {"name": "r²SCAN, with Löwdin's projections of the states", "program": "our DFT code", "known_error": "In our tests on 61 crystals, our DFT code and VASP agreed within 0.05 eV on a centre and 1 point on a share nine times in ten, but another choice of orbitals often changes a share by 10 to 60% of itself, and typically moves a centre by 0.1 eV, or by 0.3 for an early metal's d and 0.7 for a metal's p."}, "notes": ["Our DFT code projects the states on free atoms' orbitals, made orthogonal by Löwdin's method, and our own script averages over energy, so counts and shares are approximate.", "A shell's centre is the mean energy of the middle 80% of its filled states, over all its element's atoms, and its marks are the means around their 10% and 90% points. Its count includes its share of the bonds, so a formally empty shell has one too.", "Energies are from the Fermi level, and states are counted down to −17 eV. A shell may have gaps between its marks, so its centre is a mean and needn't be a level. Weight in a distant band can pull a mark far out, and the centre too.", "Densities of states are of both spins, and are converged to about 5%, except beside narrow peaks and in dips. Those at the Fermi level are averaged over about 0.1 eV, so beside a steep edge they take in its tail.", "The rest of the states lies in shells that aren't named, such as most elements' outer s, or in no orbital, as between the atoms. Most metals' empty p shells aren't projected on, so their neighbours' counts and shares take in part of that weight.", "These states are calculated without spin–orbit coupling, which would split Sn 5p."], "values": {"filled_shells": {"Nb 4d": {"electrons_per_atom": 4.2, "centre_eV": -2.18, "lower_mark_eV": -5.5, "upper_mark_eV": -0.6}, "Sn 5s": {"electrons_per_atom": 1.2, "centre_eV": -8.39, "lower_mark_eV": -9.2, "upper_mark_eV": -5.4}, "Sn 5p": {"electrons_per_atom": 2.9, "centre_eV": -3.06, "lower_mark_eV": -4.8, "upper_mark_eV": -1.4}, "B 2p": {"electrons_per_atom": 2.5, "centre_eV": -3.1, "lower_mark_eV": -5.6, "upper_mark_eV": -1.3}}, "states_at_the_fermi_level_per_eV_per_atom": 0.41, "mean_states_per_eV_per_atom_in_ranges_from_the_fermi_level": {"−1.5 to 0 eV": 0.75, "−0.3 to 0 eV": 0.46, "0 to 0.3 eV": 0.31, "0 to 1.5 eV": 0.42}, "shares_at_the_fermi_level_percent": {"Nb 4d": 86, "B 2p": 5, "Sn 5p": 1, "the rest": 7}, "states_at_the_fermi_level_per_eV_per_atom_of_its_element": {"Nb 4d": 0.57, "Sn 5s": 0.01, "Sn 5p": 0.048, "B 2p": 0.087}}, "structure": {"cell": {"a": 6.387, "c": 12.084}, "sites": [["Nb", "4c", 0, 0, 0], ["Nb", "16l", 0.1653, 0.6653, 0.129], ["Sn", "4a", 0, 0, 0.25], ["B", "8h", 0.3805, 0.8805, 0]], "relaxed_in": "r²SCAN", "starting_structure": "a calculated one from the Alexandria database"}, "ground_state": {"method": "r²SCAN", "program": "our DFT code", "energy_above_hull_meV_per_atom": 57, "magnetic_order": "none"}, "notes_on_the_results": {"notes": ["Within 1.5 eV of the Fermi level the density of states, per eV and atom and averaged over about 0.1 eV, is highest (1.46) at the lower end of that range. Within 1.5 eV of the Fermi level it is lowest (0.24) at +0.35 eV."]}, "run_times": {"this_property": ["Our DFT code, r²SCAN single point with density of states (16 atoms, 7×7×7 k-mesh, 12×12×12 k-mesh for the density of states): 32 s on 16 vCPUs (AMD EPYC)."]}}